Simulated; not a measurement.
{"formula": "Li4HI5", "space_group": "Cm", "property": "refractive index and optical absorption", "method": {"name": "r²SCAN with spin–orbit coupling, by independent particles, with the shift that would give HSE06's gap without the coupling, and without excitons, local fields or phonons", "program": "dft", "known_error": "In our tests it missed 15 measured gaps of compounds of Tl, Pb or Bi by 0.4 eV on average, mostly too low, and eight refractive indices were 4% too high."}, "notes": ["Each transition is smeared by 0.1 eV, which limits how well an onset is placed.", "Local fields would lower the index and the absorption most for light polarised perpendicular to its layers. In our tests on four layered semiconductors, that index less the one within the layers was 0.2 to 0.6 too high, so a large birefringence may be half the real one, and a small one many times too small or of the wrong sign.", "The onsets share the error of HSE06's gap. In our tests on 150 semiconductors to which it gave 1 to 4 eV, HSE06 missed the measured gap by 0.3 eV on average, and was up to about 1 eV too narrow in ionic ones.", "The remaining notes are on the crystal's structure and ground state.", "The gap of a halide in r²SCAN+rVV10 is typically 25 to 35% too narrow, by our tests.", "With spin–orbit coupling a gap in r²SCAN+rVV10 is usually too narrow, so it needn't be nearer the real one than the gap without."], "values": {"refractive_index_at_long_wavelengths": 1.81, "electronic_permittivity": 3.29, "refractive_index_at_589_nm": 1.86, "refractive_index_at_589_nm_by_polarisation": {"along b": 1.82, "at 42° from a": 1.84, "at 46° from c": 1.92}, "birefringence_at_long_wavelengths": 0.077, "birefringence_at_589_nm": 0.095, "abbe_number": 24, "onset_of_direct_absorption_at_1_per_μm_eV": 3.86, "onset_above_band_gap_eV": 0.16, "onset_of_direct_absorption_at_10_per_μm_eV": 4.21, "direct_absorption_at_589_nm_per_μm": 0, "efficiency_of_an_ideal_solar_cell_0.5_μm_thick_by_direct_absorption_percent": 0.2}, "structure": {"cell": {"a": 7.789, "b": 4.542, "c": 17.655, "beta": 93.33}, "sites": [["Li", "2a", 0, 0, 0], ["Li", "2a", 0.0601, 0, 0.4125], ["Li", "2a", 0.3627, 0, 0.2056], ["Li", "2a", 0.6391, 0, 0.7953], ["H", "2a", 0.8151, 0, 0.5261], ["I", "2a", 0.0026, 0, 0.5723], ["I", "2a", 0.022, 0, 0.1603], ["I", "2a", 0.2976, 0, 0.7473], ["I", "2a", 0.387, 0, 0.3656], ["I", "2a", 0.6592, 0, 0.955]], "relaxed_in": "r²SCAN+rVV10", "starting_structure": "a calculated one from the Alexandria database"}, "ground_state": {"method": "r²SCAN+rVV10", "program": "dft", "energy_above_hull_meV_per_atom": 36, "magnetic_order": "none"}, "notes_on_the_results": {"notes": ["Every transition is moved up by 0.59 eV, which without the coupling would make the least direct gap 4.03 eV, as in HSE06. The coupling narrows r²SCAN's least direct gap by 0.29 eV, to 3.15 eV, which the shift makes 3.74 eV. It narrows r²SCAN's band gap by 0.30 eV, and the same change turns the 4.00 eV in HSE06 into 3.70 eV.", "Some polarisation reaches 1 per μm at 3.80 eV, and at 4.11 eV all of them do, a spread of 0.32 eV. The first polarisation lies at 32° from c and the last along b, 90° apart.", "Up to 11 eV, the mean ε₂, smoothed by 0.1 eV, has peaks of 0.94 at 4.3 eV and 6.9 at 8.5 eV.", "Without the coupling, by the same functional and shift, absorption would reach 1 per μm at 4.12 eV, which is 0.12 eV above its band gap of 4.00 eV; the spread between polarisations would be 0.25 eV; the index at 589 nm would be 1.86; the Abbe number would be 25.3; a film's efficiency would be 0.0%."]}, "run_times": {"this_property": ["r²SCAN single point, 2 runs (10 atoms): 20 s (32 k-points) and 40 s (128 k-points) on 4 vCPUs (Intel Xeon).", "r²SCAN single point with band energies (10 atoms, 32 k-points, bands at 69 k-points): 17 s on 16 vCPUs (Intel Xeon).", "r²SCAN single point with band energies (10 atoms, 32 k-points, bands at 10 k-points): 16 s on 4 vCPUs (Intel Xeon).", "HSE06 single point with band energies (10 atoms, 16 k-points, bands at 4 k-points): 31 s on 16 vCPUs (Intel Xeon).", "r²SCAN+SOC single point with band energies (10 atoms, 32 k-points, with a search for the band edges over many further k-points): 8 s on 16 vCPUs (AMD EPYC).", "r²SCAN+SOC single point with independent-particle optics (10 atoms, 60 k-points, 1,620-point k-mesh for the optics, 208 bands): 8.7 min on 16 vCPUs (Intel Xeon).", "r²SCAN single point with independent-particle optics (10 atoms, 60 k-points, 1,620-point k-mesh for the optics, 104 bands): 94 s on 16 vCPUs (AMD EPYC).", "r²SCAN single point with independent-particle optics (10 atoms, 60 k-points, 104 bands, k·p interpolation between the k-points): 81 s on 4 vCPUs (Intel Xeon).", "Together these used 3.2 vCPU-hours."]}}